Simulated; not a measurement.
{"formula": "BaTi2O5", "space_group": "Pnma", "property": "doping limits", "method": {"name": "r²SCAN supercells of the charged native defects, at one k-point, corrected for their size, and set against HSE06's band edges", "program": "VASP 6.6.1, with our DFT code for the band edges and the permittivity, and pydefect 0.10.1 for the correction", "known_error": "Where two crystals' limits differed by 0.75 eV or more, the one with the lower value had reached the higher measured carrier density in 26 of 26 p-type pairs, mostly against three oxides, and 36 of 47 n-type ones, and in wide gaps the limits can be too hopeful by 0.7 eV or more."}, "notes": ["The limits are from vacancies of Ba, Ti and O; interstitial Ba, Ti and O; the antisites O on Ba, O on Ti, Ba on O, Ti on O and Ti on Ba. Of the sites of O, only three were calculated. Net charges are in brackets, with any spin. With its electrons paired, each is taken at its usual charges, or, if it has none, at growing charges of both signs, up to one that is too great for it, and beyond 4 only as far as its ions' full charges lead. Unpaired electrons are tried where one of those states has a level for them. A listed state needn't be the defect's stable one anywhere in the gap, and at a high charge may include carriers that the host traps beside it. The supercell has 96 atoms, and its images lie 10.3 Å apart. There, at one mean-value k-point, away from Γ, VASP relaxed 91 defect structures with PBEsol, and then, with r²SCAN, each defect's best at each charge that it held. A relaxation stops, often at its first step in the second functional, once it is predicted to gain under 4 meV more in the first or 8 meV in the second, and that gain is counted. One that runs out of steps may have up to 50 meV left. The size correction (after Kumagai and Oba) uses a static permittivity of 15 to 25 by axis.", "A limit is the Fermi level at which the first of these native defects costs nothing, and says nothing of whether a dopant dissolves or is shallow.", "The remaining notes are on the crystal's structure and ground state.", "In a wide-gap oxide of Ti, V, Nb, Ta, Mo or W, the gap in r²SCAN is typically 0 to 15% below the measured edge of absorption, by our tests."], "caution": "Some of these results are doubtful; see the notes after them.", "structure": {"cell": {"a": 10.304, "b": 3.919, "c": 10.913}, "sites": [["Ba", "4c", 0.05, 0.25, 0.177], ["Ti", "4c", 0.1468, 0.25, 0.5923], ["Ti", "4c", 0.2662, 0.25, 0.8974], ["O", "4c", 0.0996, 0.25, 0.9246], ["O", "4c", 0.1992, 0.25, 0.417], ["O", "4c", 0.2654, 0.25, 0.7201], ["O", "4c", 0.3258, 0.25, 0.0694], ["O", "4c", 0.4893, 0.25, 0.8508]], "relaxed_in": "r²SCAN", "starting_structure": "a calculated one from the Materials Project"}, "values": {"host_band_gap_eV": 4.54, "p_type_limit_above_valence_band_eV": 1.53, "n_type_limit_below_conduction_band_eV": -0.27, "growth_for_these_limits": "the best for each doping", "are_only_lower_bounds": true}, "ground_state": {"method": "r²SCAN", "program": "our DFT code", "energy_above_hull_meV_per_atom": 1, "magnetic_order": "none"}, "notes_on_the_results": {"notes": ["Aligned by the mean electrostatic potential, HSE06's valence-band top lies 0.69 eV below r²SCAN's, and its conduction-band bottom 0.57 eV above r²SCAN's, whose gap is 3.28 eV with the supercell's settings. HSE06 can make a gap this wide too narrow, and both limits too hopeful. In our tests the limits were up to 0.7 eV too hopeful in main-group oxides and nitrides, and the gaps fell shortest in salts, while those of titanates and a tantalate were about right. The chemical potentials are bounded by the crystal's competing phases, calculated in our DFT code with r²SCAN at 0 K, and by O₂ at 1000 K and 1 bar, with free energies from CODATA and the NIST-JANAF tables. Any lower form of its own formula is ignored. These energies put the crystal 1 meV per atom above its competing phases of other formulas, which is within the functional's error, so it is taken as level with them, which narrows the chemical potentials' range or fixes them.", "p-type limit: 1.53 eV, counted from the valence-band top into the gap. With the Fermi level there, the O vacancy (2+) costs nothing. This is with chemical potentials, counted from the elements at 0 K, of −5.82 eV for Ba, −7.92 eV for Ti and −1.10 eV for O, in equilibrium with O₂ gas at 1000 K and 1 bar, solid BaTiO₃ from the Materials Project and solid Ba₄Ti₁₃O₃₀ from the Materials Project.", "In that growth, with the Fermi level at the valence-band top, the formation energies, in the order in which the donors would pin it, are −3.07 eV for the O vacancy (2+), −5.28 eV for interstitial Ti (4+), −6.29 eV for Ti on O (6+), −1.74 eV for Ti on Ba (2+), −3.06 eV for Ba on O (4+), −3.67 eV for Ti on O (5+, spin 1/2), −3.42 eV for Ba on O (5+, spin 1/2), −0.56 eV for Ti on O (4+), 2.45 eV for Ti on O (3+, spin 1/2), 1.99 eV for interstitial Ba (2+), 4.06 eV for Ba on O (3+, spin 1/2), 1.84 eV for Ti on Ba (+, spin 1/2), 4.83 eV for O on Ti (2+, spin 1), 5.49 eV for Ti on O (2+, spin 1), 6.28 eV for O on Ba (2+), 7.28 eV for Ba on O (2+), 6.04 eV for O on Ti (+, spin 1/2), 6.17 eV for O on Ba (+, spin 1/2) and 9.22 eV for Ti on O (+, spin 1/2). Where a defect costs more at a greater charge, by these energies it never takes that charge with the Fermi level in the gap. For a lower form of O on Ba (2+) there is only a rough estimate from PBEsol, by which it would pin the Fermi level later. Around the O vacancy (2+), one O atom nearby moves 2.5 Å, into the empty site (so that the vacancy is then on that atom's site), and then has 2 Ti at 1.85 to 1.89 Å.", "n-type limit: −0.27 eV, counted from the conduction-band bottom into the gap, and so inside the band. Only with the Fermi level there would the Ba vacancy (2−) cost nothing. In a gap this wide, the error in that edge leaves it open whether n-type doping is hindered. This is with chemical potentials, counted from the elements at 0 K, of −3.04 eV for Ba, −2.36 eV for Ti and −3.88 eV for O, in equilibrium with solid BaTiO₃ from the Materials Project, solid Ba₄Ti₁₃O₃₀ from the Materials Project and solid Ba₄Ti₁₂O₂₇ from the Materials Project.", "In that growth, with the Fermi level at the conduction-band bottom, the formation energies, in the order in which the acceptors would pin it, are 0.54 eV for the Ba vacancy (2−), 1.80 eV for the Ti vacancy (4−), 2.36 eV for O on Ba (4−), 1.71 eV for interstitial O (2−), 3.69 eV for the Ti vacancy (3−, spin 1/2), 4.51 eV for O on Ba (3−, spin 1/2), 6.40 eV for O on Ti (4−), 5.53 eV for O on Ba (2−), 8.64 eV for O on Ti (3−, spin 1/2), 3.56 eV for interstitial O (−, spin 1/2), 9.89 eV for O on Ti (2−), 9.76 eV for O on Ba (−, spin 1/2) and 11.63 eV for O on Ti (−, spin 1/2). Around the Ba vacancy (2−), its 9 nearest O (at first 2.73 to 3.07 Å away) move about 0.1 Å outwards.", "O on Ba (4+), O on Ba (3+), O on Ti (4+) and O on Ti (3+) are left out, since each doesn't hold that charge here, and takes electrons from the valence band or from distant atoms. The O vacancy (+), O on Ti (6−), O on Ti (5−), Ba on O (2−), Ba on O (−), Ti on O (2−) and Ti on O (−) are left out, since each doesn't hold that charge here, and gives electrons to the conduction band or to distant atoms. Whether a defect holds a charge was tested only in PBEsol or r²SCAN, so a state that is left out might be held with the Fermi level between r²SCAN's band edge and HSE06's. The n-type limit lies beyond r²SCAN's own band edge, so such a state could pin the Fermi level sooner. A hole or an electron in a wide orbital that is made of a band's own states is taken to move with that band's edge from r²SCAN to HSE06. The formation energies above include that change, which is 1.38 eV for O on Ba (2+), 0.69 eV for O on Ba (+, spin 1/2) and 0.69 eV for O on Ba (−, spin 1/2).", "A self-trapped electron in the perfect crystal, which isn't counted here, costs nothing with the Fermi level perhaps 0.26 eV below the conduction-band bottom, so by this method it pins the Fermi level there first."]}, "run_times": {"this_property": ["Our DFT code, r²SCAN single point (32 atoms, 24 k-points): 22 s on 4 vCPUs (AMD EPYC).", "Our DFT code, HSE06 single point with band energies (32 atoms, 12 k-points, bands at 1 k-point): 1.8 min on 16 vCPUs (AMD EPYC).", "Our DFT code, r²SCAN single point with band energies (32 atoms, 48 k-points, bands at 4 k-points): 11 s on 16 vCPUs (AMD EPYC).", "Our DFT code, r²SCAN DFPT Γ-point phonons, permittivity and Born charges with their ground state (32 atoms, 24 k-points, further k-points of its own for the field's response): 1.7 min on 16 vCPUs (AMD EPYC).", "pydefect, finite-size charge corrections, 125 runs: 2 to 3 s each on 4 vCPUs, summing to 4.5 min.", "Its runs, timed or not, include those on the perfect crystal, and any on an element, but not those behind its hull of competing phases."]}}